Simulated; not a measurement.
{"formula": "Sc2P", "space_group": "Pnma", "property": "magnetic ordering temperature, exchange couplings and magnons", "method": {"name": "r²SCAN linear response, with a classical Monte Carlo", "program": "The DFT code and UppASD 6.0.2"}, "notes": ["The spins are turned slightly, with all the electrons free to relax, and the energy is mapped on E = −Σ J e·e over pairs of unit vectors, so a positive J favours parallel spins.", "The response is on a k-mesh of 468 points, with 132 empty bands and a smearing of 0.1 eV.", "The model leaves out anisotropy, which can hold a collinear order against a small gain.", "The Curie–Weiss temperature is much rougher than an ordering temperature, and can have the wrong sign where couplings compete.", "A coupling's neighbours are the number of such pairs that an atom of its first site has, on average.", "An element's sites are numbered as they come in the structure."], "caution": "Some of these results are doubtful; see the notes after them.", "values": {"curie_temperature_K": null, "mean_field_temperature_K": null, "curie_weiss_temperature_K": 59, "model_keeps_the_order": false, "magnon_bandwidth_meV": null, "mean_spins_with_what_they_induce_μB": {"Sc2": 0.36}, "chief_couplings": [{"pair": "Sc2–Sc2", "distance_Å": 2.89, "neighbours": 2, "J_meV": 4.63}, {"pair": "Sc2–Sc2", "distance_Å": 3.85, "neighbours": 2, "J_meV": -1.96}, {"pair": "Sc2–Sc2", "distance_Å": 4.67, "neighbours": 2, "J_meV": 1.65}, {"pair": "Sc2–Sc2", "distance_Å": 4.85, "neighbours": 4, "J_meV": 0.65}, {"pair": "Sc2–Sc2", "distance_Å": 6.05, "neighbours": 4, "J_meV": -0.53}, {"pair": "Sc2–Sc2", "distance_Å": 6.28, "neighbours": 2, "J_meV": 0.6}, {"pair": "Sc2–Sc2", "distance_Å": 7.07, "neighbours": 4, "J_meV": 0.5}]}, "structure": {"cell": {"a": 7.03, "b": 3.846, "c": 8.276}, "sites": [["Sc", "4c", 0.0374, 0.25, 0.1616], ["Sc", "4c", 0.1338, 0.25, 0.5642], ["P", "4c", 0.2491, 0.25, 0.866]], "relaxed_in": "r²SCAN", "starting_structure": "a calculated one from the Open Quantum Materials Database"}, "ground_state": {"method": "r²SCAN", "program": "dft", "energy_above_hull_meV_per_atom": 56, "magnetic_order": "ferromagnetic", "kind_of_order_is_decided_in_this_method": false}, "notes_on_the_results": {"notes": ["No d or f shell in it has a moment of over 0.25 μB, so the model takes the atoms with the largest moments for its spins. Such moments needn't act as rigid spins, so its temperatures may be far off.", "In this calculation it is a metal.", "All of one atom's couplings add up to: Sc2 +15.2 meV. The model fades them out between 7 and 14 Å, and each sum is of the faded ones, though the chief couplings are given whole. Couplings that aren't listed change these sums markedly.", "Cooled in UppASD, the model ends in a spiral with a period of about 12 Å, 0.27 meV per spin below this order. That gain is 3.4% of the cooled state's energy. In that state the Sc2–Sc2 pairs at 2.89 Å that are parallel in this order have a mean cosine of +0.56, and the Sc2–Sc2 pairs at 3.85 Å that are parallel in this order have a mean cosine of −0.38.", "In a classical Monte Carlo (UppASD) the cooled state orders at 37 K, against 61 K in mean field. Since that state isn't the collinear order that was calculated, neither of its temperatures is given as a value. Couplings from small turns may not hold so far from the calculated order, so they suggest only that turning some spins would lower it. Moments this small change their size as they turn, which the model leaves out, so the temperatures may be wrong by a factor of two or more.", "The remaining notes are on the crystal's structure and ground state.", "Another structure of this formula, one built by analogy with a form of Sc₂Sb, in space group P4/nmm, lies 21 meV per atom below the crystal.", "The magnetic order is undecided, since the lowest states are too close to rank with confidence. DFT often gives a metal weak moments that the real one lacks, so this one's may not be real."]}, "run_times": {"this_property": ["r²SCAN single point (12 atoms, 72 k-points, spin-polarised, light settings): 18 s on 4 vCPUs (Intel Xeon).", "r²SCAN single point with exchange couplings (12 atoms, 468 k-points, spin-polarised): 61 min on 16 vCPUs (Intel Xeon).", "UppASD, classical Heisenberg Monte Carlo temperature scan with the model's ground state (4 spins and 412 couplings per cell, supercells of some thousands of spins): 32 s on 16 vCPUs (AMD EPYC).", "Together these used 16 vCPU-hours."]}}